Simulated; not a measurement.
{"formula": "MgNiFe4O8", "space_group": "R3m", "property": "band gap and magnetic moments under pressure", "method": {"name": "r²SCAN+U (U = 2.4 eV on Ni and 2.5 eV on Fe), from cells of slightly less and more volume with the shape and atoms relaxed, at 0 K", "program": "dft", "known_error": "In our tests of r²SCAN on nine mostly stiff crystals without moments, the gap's dE/d ln V was on average 1.0 eV from the measured one and its dE/dP 7 meV per GPa, though a soft crystal's error per GPa can be many times that, and those tests say nothing of a magnet's slopes."}, "notes": ["The remaining notes are on the crystal's structure and ground state.", "In our tests on oxides, the gap in r²SCAN with a U missed measured ones by 0.5 eV on average, and was about as often too wide as too narrow.", "r²SCAN+U can choose the wrong magnetic order, or give one to a crystal that really has none."], "caution": "Some of these results are doubtful; see the notes after them.", "values": {"gap_slope_with_pressure_meV_per_GPa": -9.0, "gap_slope_with_log_volume_eV": 1.66, "least_direct_gap_slope_with_log_volume_eV": -0.41, "log_moment_slope_with_log_volume": 0.08, "hydrostatic_bulk_modulus_GPa": 183}, "structure": {"cell": {"a": 5.962, "c": 14.508}, "sites": [["Mg", "3a", 0, 0, 0], ["Ni", "3a", 0, 0, 0.376], ["Fe", "3a", 0, 0, 0.7546], ["Fe", "9b", 0.1641, 0.8359, 0.2114], ["O", "3a", 0, 0, 0.1354], ["O", "3a", 0, 0, 0.6218], ["O", "9b", 0.1596, 0.8404, 0.4646], ["O", "9b", 0.178, 0.822, 0.9545]], "relaxed_in": "r²SCAN+U (U = 2.4 eV on Ni and 2.5 eV on Fe)", "starting_structure": "a calculated one from the Materials Project"}, "ground_state": {"method": "r²SCAN+U", "program": "dft", "energy_above_hull_meV_per_atom": 32, "band_gap_eV": 1.78, "magnetic_order": "ferrimagnetic"}, "notes_on_the_results": {"notes": ["With 2% less and more volume (steps of 0.02 in ln V), and the shape and atoms relaxed, in the same magnetic order, the pressure changes by +3.83 and −3.51 GPa, which is a bulk modulus of 183 GPa. Each 1% of volume changes a by 0.32% and c by 0.36%.", "The r²SCAN+U gap changes by −35 meV when squeezed and by +32 meV when stretched, so dE/d ln V is 1.66 eV and dE/dP is −9.0 meV per GPa.", "The least direct gap changes by +8 meV when squeezed and by −8 meV when stretched, so its dE/d ln V is −0.41 eV and its dE/dP is 2.2 meV per GPa.", "The integral of the spin density's size, which is 1.47 μB per atom, changes by −0.16% when squeezed and by +0.15% when stretched, so d ln m/d ln V is 0.08. The net moment doesn't change.", "A slope of under 1 eV in the volume is within the method's error, so even its sign is unsure.", "The remaining notes are on the crystal's structure and ground state.", "Another structure of this formula, one from the Materials Project in space group C2/m, lies 32 meV per atom below the crystal."]}, "run_times": {"this_property": ["r²SCAN+U relaxation in a fixed cell, 5 runs (14 atoms, 7×7×7 k-mesh, spin-polarised): from 17 s (2 steps) to 48 s (4 steps) on 16 vCPUs, summing to 2.8 min.", "r²SCAN+U single point with band energies, 3 runs (14 atoms, 7×7×7 k-mesh, bands at 37 k-points, spin-polarised): 14 to 33 s each on 16 vCPUs, summing to 70 s.", "Together these used 63 vCPU-minutes."]}}